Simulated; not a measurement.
{"material": "amorphous SiO₂/largely crystalline HfO₂ with an oxide layer of 75% Y and 25% Ta", "family": "dipole layers between amorphous silica and largely crystalline hafnia", "design": {"dopant": "Y", "codopant": "Ta", "share": 25}, "added_cations_1e14_per_cm2": {"Ta": 1.81, "Y": 5.44}, "method": "Learned potentials made this structure. NEP89 quenched the two films, and PET-MAD relaxed them, and then, with every mass set to 25 u, melted the middle of the stack at 5000 K, held it at 3200 K for 4.5 ps, cooled it to 1400 K in 9 ps and then to 100 K, and relaxed it. r²SCAN at 500 eV (PAW, Γ point, dipole correction) then relaxed it for up to 12 steps, towards 0.12 eV/Å. Atoms tagged 0 stayed where the potentials put them, and those tagged 2 moved as one body. The undoped stacks' and crystalline oxides' values were calculated beforehand in the DFT code, with the same PAW files. A threshold shift is the vacuum step of a blank, which is the same stack with a layer of HfO₂, less this stack's.", "check_against_measurements": "This method missed its check: for six elements, differences between mean shifts were 0.32 V off, where 0.25 was allowed and predicting no change gives 0.44. That supports a large change's direction, and not its size. The other quantities are unchecked. Measured with Y alone, in other stacks: −0.14 V for 0.1 nm of its oxide, and −0.22 V for 0.7 nm (Zheng et al., IEEE Transactions on Electron Devices, 2022).", "limits": "There is no silicon channel, gate metal or fixed charge, and the layer was put at the interface by hand. The potentials have no explicit long-range electrostatics. PET-MAD's energies favour large dipoles more than r²SCAN's do, so it probably exaggerates differences between layers. The slab's free faces can set its gap. The melt's height is fixed by an assumed volume for each oxide, which the added thickness mostly repeats.", "note": "This is one small glass. Its step scatters from glass to glass by 0.6 to 1.2 V, depending on the layer, so only the mean of many is a prediction. A state's shares are as the DFT code divides it among the atoms, and another division would give other shares.", "zero_of_the_shifts": "The blank only adds HfO₂ to HfO₂, which should shift nothing, yet its vacuum step lies 0.26 ± 0.05 V from that of the stack with no layer, for an unknown cause. So the zero of these shifts is unsure by about that much, and those from the blank were mostly more negative than the measured ones. This layer's mean shift is negative from the blank and positive from the stack with no layer, so the calculation doesn't show which way it moves a threshold.", "threshold_shift_of_all_cells_V": {"mean": -0.205, "standard_error": 0.072, "cells": 128, "mean_from_the_stack_with_no_layer": 0.06}, "r2SCAN": {"vacuum_step_hafnia_less_silica_eV": -0.793, "slab_gap_eV": 4.146, "highest_filled_state_shares": {"Si": 0.0, "O": 0.95, "Hf": 0.04, "Y": 0.01, "Ta": 0.0}, "lowest_empty_state_shares": {"Si": 0.0, "O": 0.43, "Hf": 0.57, "Y": 0.0, "Ta": 0.0}, "threshold_shift_V": -1.349, "largest_force_left_eV_per_angstrom": 0.042, "dopants": {"Ta": {"effective_coordination_number": 5.21, "oxygen_bond_angstrom": 1.946, "share_of_its_oxygens_on_Si": 0.45, "share_of_its_oxygens_on_Hf": 0.45}, "Y": {"effective_coordination_number": 5.79, "oxygen_bond_angstrom": 2.289, "share_of_its_oxygens_on_Si": 0.3, "share_of_its_oxygens_on_Hf": 0.73}}, "Si_O_Si_bridges": 42, "oxygens_on_one_Si": 12, "O_O_bonds": 0}, "structure_from_the_learned_potentials": {"cell_angstrom": [10.5, 10.5, 29.0], "elements": "Si Si O O O Si O Si Si O O Si O O Si O O O O O O Si O O Si Si Si Si O O O Si O O O O Si O Si O O O O O Si O O O Si O O Si O Si O O Si O O O Si O Si O O O O O Si O Si O Hf O Hf O O O O O O O O O Hf Hf Hf Hf O O O O O O O Hf Hf Hf O O O O O Hf Hf O O O O Hf O Hf O O O Hf O Hf Hf O Hf O O Hf O O O O Hf Hf Hf O Hf O O O O O Hf O Hf O O O O Y Y Ta O O O Y O O O Y O O O Y Y Ta O O O O", "tags": "1101001110111000010010110100001001100010000000110111110001011111001110111111111111212121212221121122212222212222121221221212122121211121211112221111111111111111111111", "positions_angstrom": [[9.481, 3.507, 11.786], [5.802, 7.584, 9.428], [6.332, 1.3, 5.031], [5.714, 3.614, 9.915], [5.314, 8.679, 8.238], [4.929, 1.329, 5.885], [3.432, 2.487, 9.91], [7.215, 3.0, 9.811], [3.583, 0.85, 13.616], [9.841, 3.925, 6.758], [7.253, 1.37, 9.551], [8.54, 9.963, 12.766], [9.214, 3.324, 13.354], [1.359, 10.039, 5.278], [8.41, 9.022, 7.225], [3.289, 8.158, 5.458], [5.456, 6.79, 6.254], [7.891, 3.309, 11.27], [3.045, 9.826, 7.471], [9.927, 9.384, 6.796], [4.305, 7.272, 9.997], [8.284, 3.799, 7.22], [10.28, 4.748, 11.135], [5.77, 6.816, 15.333], [10.483, 0.13, 5.923], [0.328, 6.298, 11.209], [7.74, 1.018, 5.805], [6.879, 6.454, 6.949], [4.402, 2.863, 5.965], [0.426, 1.409, 6.793], [10.374, 2.216, 11.277], [3.821, 6.833, 6.237], [3.861, 0.31, 5.194], [7.277, 9.819, 16.004], [4.842, 1.882, 13.821], [8.003, 7.577, 6.62], [0.567, 2.962, 7.184], [3.082, 6.84, 7.715], [0.349, 1.694, 9.801], [7.867, 2.301, 6.792], [8.279, 9.181, 8.817], [9.19, 0.723, 5.052], [6.716, 6.516, 8.568], [3.444, 5.372, 5.611], [4.472, 10.071, 8.244], [1.948, 3.514, 6.61], [9.843, 0.012, 13.458], [4.164, 10.486, 9.787], [2.856, 9.693, 5.84], [8.287, 8.318, 12.948], [9.699, 0.8, 9.13], [2.984, 6.49, 9.408], [7.646, 5.938, 12.668], [8.354, 0.114, 9.657], [8.104, 3.951, 8.812], [0.556, 2.949, 8.802], [3.469, 4.04, 6.56], [1.469, 6.754, 10.063], [7.447, 10.14, 6.587], [2.356, 1.016, 14.677], [4.139, 3.874, 9.565], [1.612, 0.717, 9.964], [4.506, 5.797, 14.964], [4.465, 9.997, 13.916], [3.98, 4.497, 8.065], [5.157, 0.792, 7.418], [3.289, 5.064, 10.233], [8.491, 10.172, 11.169], [3.111, 1.009, 10.476], [7.414, 4.981, 6.524], [7.992, 7.209, 11.711], [9.429, 7.129, 10.929], [7.906, 4.136, 19.479], [10.024, 6.312, 15.3], [7.811, 7.392, 19.534], [9.858, 0.429, 19.216], [9.184, 5.783, 19.658], [9.327, 2.832, 20.302], [1.936, 0.359, 19.403], [3.013, 6.394, 14.663], [3.793, 9.143, 18.313], [8.163, 6.706, 17.296], [2.478, 9.725, 23.96], [6.132, 2.877, 20.299], [2.476, 3.041, 22.435], [10.098, 5.752, 17.413], [5.975, 8.29, 22.44], [6.266, 5.685, 17.21], [4.226, 6.886, 21.954], [5.582, 7.488, 17.949], [9.477, 9.721, 23.965], [7.725, 9.408, 22.148], [2.475, 1.665, 23.907], [1.298, 3.918, 14.048], [0.403, 9.646, 17.286], [4.228, 0.376, 23.532], [0.658, 9.287, 19.274], [7.985, 2.917, 16.52], [2.476, 6.915, 23.91], [0.726, 9.408, 22.145], [0.729, 6.887, 21.954], [3.139, 5.867, 19.282], [0.726, 4.158, 22.142], [5.976, 3.042, 22.435], [7.727, 0.374, 23.533], [2.474, 4.473, 23.961], [7.724, 6.888, 21.954], [2.586, 2.834, 20.294], [4.225, 1.637, 21.951], [7.726, 5.625, 23.534], [0.728, 1.636, 21.949], [9.476, 3.041, 22.434], [6.88, 2.095, 15.073], [5.977, 4.47, 23.964], [6.612, 5.707, 19.377], [4.226, 5.625, 23.536], [7.727, 1.637, 21.95], [4.178, 7.593, 19.566], [0.727, 5.624, 23.532], [9.477, 6.912, 23.908], [0.761, 2.131, 19.512], [4.226, 4.159, 22.147], [7.804, 1.412, 17.913], [9.476, 8.291, 22.439], [0.594, 7.22, 18.479], [4.229, 9.411, 22.143], [9.476, 1.661, 23.903], [0.854, 6.471, 12.738], [2.477, 8.291, 22.438], [9.026, 10.472, 17.12], [0.727, 0.376, 23.531], [4.96, 4.845, 13.773], [4.456, 1.854, 19.811], [9.19, 4.002, 17.741], [5.976, 9.719, 23.969], [6.006, 8.177, 20.366], [9.477, 4.471, 23.962], [2.262, 8.114, 20.319], [5.788, 9.541, 17.761], [1.325, 2.24, 17.631], [1.205, 6.141, 20.005], [5.977, 1.659, 23.902], [7.727, 4.159, 22.145], [5.973, 6.91, 23.91], [1.34, 5.174, 16.461], [7.781, 0.655, 19.988], [7.943, 6.829, 14.756], [5.978, 0.406, 14.773], [3.054, 0.932, 12.077], [0.892, 4.463, 19.049], [3.936, 2.207, 17.981], [6.696, 3.728, 13.514], [6.671, 3.78, 17.831], [6.76, 7.75, 10.758], [7.774, 9.268, 18.526], [0.28, 1.826, 14.177], [7.442, 4.712, 15.464], [9.509, 1.542, 15.953], [9.516, 8.407, 20.338], [2.668, 0.508, 17.16], [2.734, 4.096, 17.787], [1.247, 5.653, 14.508], [4.886, 0.222, 16.409], [4.417, 5.044, 16.465], [7.157, 0.069, 13.321], [5.639, 0.284, 19.392]]}, "structure_after_r2SCAN": {"cell_angstrom": [10.5, 10.5, 29.0], "elements": "Si Si O O O Si O Si Si O O Si O O Si O O O O O O Si O O Si Si Si Si O O O Si O O O O Si O Si O O O O O Si O O O Si O O Si O Si O O Si O O O Si O Si O O O O O Si O Si O Hf O Hf O O O O O O O O O Hf Hf Hf Hf O O O O O O O Hf Hf Hf O O O O O Hf Hf O O O O Hf O Hf O O O Hf O Hf Hf O Hf O O Hf O O O O Hf Hf Hf O Hf O O O O O Hf O Hf O O O O Y Y Ta O O O Y O O O Y O O O Y Y Ta O O O O", "tags": "1101001110111000010010110100001001100010000000110111110001011111001110111111111111212121212221121122212222212222121221221212122121211121211112221111111111111111111111", "positions_angstrom": [[9.537, 3.642, 11.697], [5.818, 7.602, 9.42], [6.332, 1.3, 5.031], [5.706, 3.602, 9.936], [5.314, 8.679, 8.238], [4.929, 1.329, 5.885], [3.407, 2.471, 9.747], [7.218, 3.009, 9.825], [3.784, 1.139, 13.474], [9.841, 3.925, 6.758], [7.256, 1.372, 9.594], [8.749, 10.137, 12.683], [9.378, 3.559, 13.275], [1.359, 10.039, 5.278], [8.41, 9.022, 7.225], [3.289, 8.158, 5.458], [5.456, 6.79, 6.254], [7.935, 3.389, 11.244], [3.045, 9.826, 7.471], [9.927, 9.384, 6.796], [4.344, 7.233, 9.987], [8.284, 3.799, 7.22], [10.3, 4.86, 10.973], [5.976, 7.22, 15.071], [10.483, 0.13, 5.923], [0.345, 6.41, 11.055], [7.74, 1.018, 5.805], [6.879, 6.454, 6.949], [4.402, 2.863, 5.965], [0.426, 1.409, 6.793], [10.392, 2.295, 11.236], [3.821, 6.833, 6.237], [3.861, 0.31, 5.194], [7.531, 10.228, 15.773], [5.03, 2.2, 13.536], [8.003, 7.577, 6.62], [0.567, 2.962, 7.184], [3.082, 6.84, 7.715], [0.332, 1.693, 9.776], [7.867, 2.301, 6.792], [8.279, 9.181, 8.817], [9.19, 0.723, 5.052], [6.716, 6.516, 8.568], [3.444, 5.372, 5.611], [4.472, 10.071, 8.244], [1.948, 3.514, 6.61], [10.023, 0.157, 13.455], [4.144, 10.479, 9.779], [2.856, 9.693, 5.84], [8.428, 8.5, 12.805], [9.678, 0.878, 9.007], [3.016, 6.483, 9.382], [7.779, 6.11, 12.523], [8.396, 0.143, 9.612], [8.104, 3.951, 8.812], [0.556, 2.949, 8.802], [3.469, 4.04, 6.56], [1.498, 6.802, 9.924], [7.447, 10.14, 6.587], [2.599, 1.341, 14.576], [4.134, 3.872, 9.557], [1.579, 0.698, 9.959], [4.69, 6.228, 14.735], [4.692, 10.315, 13.756], [3.98, 4.497, 8.065], [5.157, 0.792, 7.418], [3.279, 5.055, 10.232], [8.806, 10.257, 11.082], [3.091, 1.037, 10.41], [7.414, 4.981, 6.524], [8.082, 7.383, 11.584], [9.473, 7.263, 10.74], [8.181, 4.608, 19.216], [10.263, 6.614, 15.101], [8.108, 7.863, 19.262], [10.162, 0.915, 18.926], [9.459, 6.259, 19.366], [9.637, 3.336, 20.018], [2.23, 0.846, 19.171], [3.186, 6.798, 14.414], [4.1, 9.632, 18.112], [8.403, 7.098, 17.021], [2.808, 10.29, 23.663], [6.447, 3.401, 20.024], [2.806, 3.606, 22.138], [10.387, 6.154, 17.206], [6.305, 8.854, 22.143], [6.48, 6.119, 16.989], [4.556, 7.451, 21.657], [5.862, 7.958, 17.691], [9.807, 10.286, 23.668], [8.055, 9.973, 21.85], [2.805, 2.23, 23.61], [1.52, 4.185, 13.885], [0.714, 10.124, 17.023], [4.558, 0.94, 23.235], [0.968, 9.763, 19.002], [8.226, 3.332, 16.259], [2.806, 7.48, 23.613], [1.056, 9.973, 21.847], [1.059, 7.452, 21.656], [3.442, 6.346, 19.037], [1.056, 4.723, 21.845], [6.306, 3.606, 22.138], [8.057, 0.939, 23.236], [2.804, 5.038, 23.664], [8.054, 7.453, 21.657], [2.908, 3.372, 19.98], [4.555, 2.202, 21.654], [8.056, 6.19, 23.236], [1.058, 2.201, 21.652], [9.806, 3.605, 22.137], [7.058, 2.454, 14.87], [6.307, 5.034, 23.667], [6.873, 6.189, 19.145], [4.556, 6.19, 23.238], [8.057, 2.201, 21.653], [4.494, 8.061, 19.324], [1.057, 6.189, 23.235], [9.807, 7.476, 23.61], [1.054, 2.611, 19.246], [4.556, 4.724, 21.849], [8.057, 1.83, 17.645], [9.806, 8.855, 22.142], [0.893, 7.686, 18.217], [4.559, 9.976, 21.846], [9.806, 2.225, 23.606], [0.9, 6.661, 12.546], [2.807, 8.856, 22.14], [9.313, 10.9, 16.867], [1.057, 0.94, 23.234], [5.065, 5.214, 13.567], [4.785, 2.354, 19.528], [9.452, 4.412, 17.47], [6.306, 10.284, 23.672], [6.329, 8.713, 20.071], [9.807, 5.036, 23.665], [2.578, 8.619, 20.04], [6.081, 10.01, 17.554], [1.625, 2.71, 17.379], [1.527, 6.634, 19.745], [6.307, 2.224, 23.605], [8.057, 4.724, 21.848], [6.303, 7.475, 23.612], [1.62, 5.571, 16.254], [8.104, 1.129, 19.733], [8.185, 7.105, 14.596], [6.228, 0.75, 14.56], [3.074, 1.114, 12.006], [1.154, 4.965, 18.794], [4.261, 2.672, 17.705], [6.755, 4.061, 13.328], [6.943, 4.231, 17.598], [6.792, 7.904, 10.701], [8.09, 9.718, 18.26], [0.518, 2.082, 13.967], [7.586, 5.07, 15.238], [9.762, 1.98, 15.72], [9.829, 8.911, 20.053], [2.959, 0.963, 16.925], [3.028, 4.535, 17.587], [1.466, 5.934, 14.307], [5.151, 0.641, 16.193], [4.633, 5.502, 16.249], [7.368, 0.345, 13.09], [5.965, 0.79, 19.161]]}, "run_times": ["melt and quench of 2 cells with the learned potential PET-MAD, 64 runs (166 atoms): 3,038 to 5,411 s each on 4 vCPUs (AMD EPYC).", "r²SCAN relaxation, 128 runs (166 atoms): 117 to 782 s each on 16 vCPUs (AMD EPYC, Intel Xeon).", "HSE06 single point, 4 runs (166 atoms): 373 to 841 s each on 16 vCPUs (AMD EPYC, Intel Xeon)."]}